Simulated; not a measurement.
{"film": "amorphous In–Ga oxide (In:Ga = 1:5)", "defect": "one H in an oxygen vacancy", "method": "Plane-wave PAW DFT in VASP 6.6.1, with the potentials In_d, Ga_d_GW, Zn, O and H, at 450 eV, in a periodic amorphous cell of about 72 metal atoms, made self-consistent at the one k-point (¼, ¼, ¼). Each run begins with a rough one in PBEsol, which in a charged cell gives a BRMIX warning, as it starts from neutral atoms. Every run is a single point at a structure that r²SCAN relaxed in our DFT code, in a cell that a learned potential had quenched. A defect's structure is a minimum from a search about one site. It needn't be the lowest there, nor its charge the stable one. The cell has one defect for about 100 O, and a uniform background cancels any charge. Its O are matched to the perfect film's by the least movement, which also names any vacant site, and a distance from the defect is from the nearest of that site and its H. r²SCAN and LAK are meta-GGAs, and HSE06 is a screened hybrid. A shift is a core electron's binding energy, as XPS sees it, less its element's mean in the perfect cell. An initial-state shift has no hole, and is that of the depth of r²SCAN's 1s level, for the metals too. A shift with the hole comes from the cost in total energy of taking an electron from one atom's O 1s, In 3d, Ga 2p or Zn 2p shell and out of the cell, while the valence electrons relax, without spin, and the atoms and the other core electrons are held. That cost less the 1s level's depth is set against its mean over eight O, or two atoms of that metal, drawn at random from the perfect cell, and the difference is added to the initial-state shift. A defect's cell is aligned with the perfect one on the levels of the half of the atoms that lie furthest from the defect. The atoms described are any hydroxyl's O, the nearest metal to any H on metal and, where electrons are trapped, the nearby metal or pair of metals whose spheres gain most s electrons in r²SCAN. Beside an H, those must also match the metals that hold the electrons in our DFT code. If that leaves no O or no metal, the most changed one is added, which is that within 4 Å whose 1s level the defect moves most, up or down. In, Ga and Zn count as bonded to O within 2.65, 2.35 and 2.5 Å, and to H within 2.45, 2.2 and 2.25, and H to O within 1.3.", "film's_making": "The film is modelled by 8 cubic, periodic and stoichiometric cells of 180 atoms, with no surface and no hydrogen of their own. A learned potential cooled each from a melt, at 10 K/ps from 1,900 to 700 K, at no pressure. r²SCAN relaxed the cells to zero pressure, though a cube keeps a shear stress of about 1 GPa, and aged them: it put a vacancy (neutral, and +2) or a proton at each O, or a hydride beside each metal atom, relaxed, undid that and relaxed again, and kept any form that was over 0.04 eV lower with no O–O or metal–metal bond. A wider search can still find lower ones. A sputtered or ALD film isn't made so, and its structure may differ.", "known_errors": "An initial-state shift can have the wrong sign beside a defect: in our first 450 or so defects, r²SCAN's hole added 0.4 to 1.0 eV at a hydroxyl, and took 0.3 to 1.0 eV from a metal with trapped electrons, 0.2 ± 0.1 from a hydride's metal and 0.1 ± 0.2 from an O beside a vacancy. Beside a charged defect that was alone, with no free carriers, the shifts would be roughly 0.2 eV higher for each positive charge and lower for each negative one, which can be 100% of them, and that isn't added. The few drawn atoms leave the zero of the shifts with a hole unsure by about 0.04 eV, or 8% of a shift of 0.5 eV. In five defects' cells, a cutoff of 600 eV or four k-points moved r²SCAN's shifts by at most 0.01 eV, or 2% of their mean size. Between gases, such shifts were within about 5% of those of PySCF with all electrons, though each metal had only two or three gases. No larger cell was tried, and no second code has repeated a film.", "lab_check": "Against hydroxyls' measured O 1s shifts in eight crystalline hydroxides and oxyhydroxides, r²SCAN's were 14% (0.16 eV) off on average, mostly too small, which passes our bar of 25%. LAK's and HSE06's were 12% off. In amorphous InGaZnO₄, ZnGa₂O₄ and ZnAl₂O₄, seven separations of O 1s from a metal's line, less the same in that metal's own oxide, were 92% (0.23 eV) off in r²SCAN, which misses that bar, though the sources themselves scatter by 0.1 to 0.3 eV. The shifts of metal–metal bonds in GaSe and InSe had the right sign and were 33% too small, but are too few for a test. No shift at a vacancy or a hydride was checked.", "series": "XPS shifts: single H atoms in oxygen vacancies in amorphous In–Ga oxide (In:Ga = 1:5)", "cell": {"name": "cell 5, site 128", "atoms_with_no_defect": "In12 Ga60 O108", "side_Å": 12.96, "film's_density_g/cm³": 5.5}, "charge": "−1", "hydrogen_is": "H on metal", "metals_about_the_vacant_site_in_the_perfect_film": "InGa2", "atoms_within_4_Å_of_the_defect_or_described_below,_by_their_numbers_in_this_cell,_xyz_in_Å": "the vacant site: -0.37 -0.31 1.42; H 179: 0.00 0.00 0.00; Ga 66: -1.21 0.97 -0.17; Ga 26: 1.06 0.47 1.92; In 2: -1.37 -0.05 2.86; O 88: 1.38 1.80 0.61; O 120: -2.48 0.74 1.15; O 132: -1.72 0.02 -1.71; Ga 25: 1.93 1.16 -1.05; O 169: 0.77 -1.96 -1.53; Ga 54: -0.20 -0.72 -2.50; O 150: 0.28 -3.02 1.44; O 156: 0.86 0.75 -2.54; O 160: 2.37 -0.86 1.51; O 122: -0.98 -1.83 4.00; O 83: -1.07 2.85 -0.17; Ga 44: -0.13 -3.04 -0.35; O 147: -1.91 -2.57 -0.44; Ga 17: 1.91 -2.52 2.11; O 74: 1.86 0.99 3.57; O 151: -0.89 1.89 3.95; O 137: 3.22 -0.11 -1.20; Ga 22: -3.06 -1.21 -1.26; In 0: -1.31 -3.54 2.75; O 140: -3.13 -2.67 2.18; Ga 19: 0.51 3.66 0.59; O 91: -3.09 0.38 4.09; O 73: 1.99 -2.13 3.91; O 108: 2.04 2.78 -1.94", "about_this_form": ["A wider search in r²SCAN has since found a lower form at this site and charge.", "Its H is bonded as at charge +1, and metals nearby trap the two further electrons. Except in Ga-rich films with no In, such forms nearly always lie over their site's form at +1 in HSE06, even with the Fermi level at the conduction edge."], "atoms": [{"line": "O 1s of atom 140", "is": "the most changed O within 4 Å", "neighbours_(and_how_many_O_each_metal_has)": "Ga at 1.85 Å (4 O), Ga at 1.91 Å (5 O), In at 2.10 Å (5 O)", "from_the_defect_Å": 3.71, "in_the_perfect_film": "Ga at 1.91 Å (4 O), Ga at 2.00 Å (5 O), In at 2.18 Å (5 O), In at 2.33 Å (6 O)", "moved_from_there_Å": 0.26, "initial-state_shift_in_r²SCAN_eV": -0.13, "of_which_the_change_from_the_perfect_film_eV": -0.69, "shift_with_the_hole_eV": {"r²SCAN": -0.2, "LAK": -0.2, "HSE06": -0.2}}, {"line": "Ga 2p of atom 66", "is": "the nearest metal to an H on metal", "neighbours": "O at 1.85, 1.87 and 1.89 Å; H at 1.56 Å; nearest metal Ga at 3.05 Å", "from_the_defect_Å": 1.56, "in_the_perfect_film": "O at 1.87, 1.90, 1.94, 1.94 and 2.08 Å; nearest metal Ga at 2.86 Å", "moved_from_there_Å": 0.43, "initial-state_shift_in_r²SCAN_eV": 0.2, "of_which_the_change_from_the_perfect_film_eV": 0.06, "shift_with_the_hole_eV": {"r²SCAN": -0.01, "LAK": -0.02, "HSE06": -0.03}}, {"line": "In 3d of atom 2", "is": "a metal with a share of the trapped electrons", "neighbours": "O at 2.15, 2.16, 2.19 and 2.27 Å; nearest metal Ga at 2.65 Å", "from_the_defect_Å": 1.77, "in_the_perfect_film": "O at 2.05, 2.08, 2.11, 2.13, 2.33 and 2.65 Å; nearest metal Ga at 3.08 Å", "moved_from_there_Å": 0.74, "s_electrons_gained_in_r²SCAN": 0.13, "initial-state_shift_in_r²SCAN_eV": 0.12, "of_which_the_change_from_the_perfect_film_eV": 0.06, "shift_with_the_hole_eV": {"r²SCAN": -0.35, "LAK": -0.36, "HSE06": -0.38}}, {"line": "Ga 2p of atom 26", "is": "a metal with a share of the trapped electrons", "neighbours": "O at 1.90, 1.90 and 1.91 Å; nearest metal In at 2.65 Å", "from_the_defect_Å": 1.7, "in_the_perfect_film": "O at 1.82, 1.83, 1.84 and 1.86 Å; nearest metal Ga at 2.86 Å", "moved_from_there_Å": 0.36, "s_electrons_gained_in_r²SCAN": 0.09, "initial-state_shift_in_r²SCAN_eV": -0.1, "of_which_the_change_from_the_perfect_film_eV": -0.15, "shift_with_the_hole_eV": {"r²SCAN": -0.67, "LAK": -0.74, "HSE06": -0.69}}], "other_atoms_within_4_Å": {"columns": "the atom (and its neighbours), its distance from the defect in Å, its initial-state shift in r²SCAN, and the change in that from the perfect film, in eV", "rows": ["O 88 (Ga3) 2.35 -0.09 -0.54", "O 120 (InGa2) 2.38 0.07 0.30", "O 132 (Ga3) 2.43 -0.01 -0.17", "Ga 25 (4 O) 2.49 -0.19 -0.01", "O 169 (InGa2) 2.60 0.12 -0.09", "Ga 54 (4 O) 2.61 -0.20 0.02", "O 150 (InGa2) 2.78 0.58 0.03", "O 156 (Ga3) 2.78 -0.05 0.09", "O 160 (InGa2) 2.80 0.09 -0.20", "O 122 (In2Ga) 3.05 -0.33 -0.29", "O 83 (Ga3) 3.05 0.72 0.02", "Ga 44 (4 O) 3.06 0.16 0.03", "O 147 (Ga3) 3.24 0.00 0.04", "Ga 17 (4 O) 3.25 -0.12 -0.01", "O 74 (In2Ga2) 3.35 0.12 -0.32", "O 151 (In2Ga2) 3.39 -0.19 0.09", "O 137 (In2Ga) 3.44 -0.27 -0.17", "Ga 22 (5 O) 3.52 -0.38 -0.14", "In 0 (5 O) 3.61 0.09 -0.32", "Ga 19 (5 O, was 4 O) 3.74 0.14 -0.06", "O 91 (InGa2) 3.87 -0.56 -0.28", "O 73 (InGa2) 3.88 0.12 -0.01", "O 108 (Ga3) 3.96 -0.65 -0.03"]}, "initial-state_shifts_in_r²SCAN_of_the_cell's_107_O": {"mean_change_from_the_perfect_film_of_the_17_within_4_Å_eV": -0.13, "greatest_eV": {"here": 0.72, "at_the_same_sites_in_the_perfect_film": 0.7}, "number_over_+0.8_eV": {"here": 0, "at_the_same_sites_in_the_perfect_film": 0}}, "rough_addition_to_the_shifts_beside_the_defect_if_it_were_alone,_with_no_background_or_free_carriers,_as_a_point_charge_in_the_film's_calculated_static_permittivity_eV": -0.22, "mean_seconds_for_one_hole_on_16_vCPUs,_with_the_last_two_starting_from_r²SCAN's_orbitals": {"the start in PBEsol": 259, "r²SCAN": 368, "LAK": 476, "HSE06": 2811}, "run_times": ["r²SCAN ground state, with core levels and field gradients, in VASP, 2 runs (180 atoms): 512 to 736 s each on 16 vCPUs (AMD EPYC, Intel Xeon).", "single points with a core hole in r²SCAN, then LAK, then HSE06, in VASP, 4 runs (180 atoms): 3,522 to 4,653 s each on 16 vCPUs (AMD EPYC, Intel Xeon).", "LAK ground state, with core levels and field gradients, in VASP (180 atoms): 937 s on 16 vCPUs (AMD EPYC).", "HSE06 ground state, with core levels and field gradients, in VASP (180 atoms): 2,687 s on 16 vCPUs (Intel Xeon)."]}